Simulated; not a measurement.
{"material": "amorphous Ge₅₀Se₅₀", "family": "selector and phase-change alloys", "design": {"base": "Ge", "second": "Se", "second_percent": 50, "third": null, "third_percent": 0, "fourth": null, "fourth_percent": 0}, "nominal_atomic_percent": {"Ge": 50.0, "Se": 50.0}, "method": "One cell of this glass, which learned potentials quenched from the melt and DFT then relaxed. One cell's values scatter about the glass's. The melts were cooled under a load, which was chosen to bring six trial glasses near their measured densities. So fast a quench leaves more disorder than a real glass has, and the composition may really crystallise or unmix. VASP then calculated the cells in r²SCAN+rVV10 at one k-point, without spin. A learned potential proposes how the ions follow a strain or a field, and directions in which it slides are pinned. That can leave one cell's modulus a fifth too high. The moduli are Voigt's averages, an upper bound. Neighbours are counted within 0.4 Å of the sum of their covalent radii but not across four-membered rings, and their means are over the atoms. The mean bond length averages each kind of bond's median. The formation energy is from the elements' crystals and molecules, with no correction. The electrons' responses are plain r²SCAN's. The spectrum is of independent electrons on a finer mesh, with the empty bands raised by HSE06's shift. Tauc's line is fitted where α is 100,000 to 400,000 per cm. The index is at 1550 nm, from that spectrum alone. The index leaves out the defects' absorption, below the Tauc gap or under 0.25 eV in r²SCAN. A nearly gapless cell's index can be a fifth from the others'.", "check_against_measurements": {"summary": "Against measurements on chalcogenide films and glasses, this method's mean error, and its root-mean-square error in a change, were: density 3% low and 4% (32 cases, and 1 with no value); Young's modulus 14% low and 20% (32 cases); index 7% high and 11% (18 cases); dielectric constant κ 4% high and 24% (8 cases, and 2 with no value); Tauc gap 22% low and 29% (27 cases). Over amorphous materials of all sorts, they were 1% high and 2% for 50 bond lengths, and 1% high and 13% for 53 coordination numbers. Between like materials the Tauc gap did no better than predicting no change. There were too few cases to judge dielectric constant κ. No formation energy or thermal conductivity was compared.", "properties": {"density": {"bar": "met", "least_change_taken_as_resolved": "10%"}, "Young's modulus": {"bar": "missed, with an error in a change of 20%, against a bar of 13% and 44% for predicting no change", "least_change_taken_as_resolved": "22%"}, "refractive index": {"bar": "missed, with an error in a change of 11%, against a bar of 3.5% and 22% for predicting no change", "least_change_taken_as_resolved": "13%"}, "mean bond length": {"bar": "missed, with an error in a change of 2.7% among films, against a bar of 2% and 22% for predicting no change", "least_change_taken_as_resolved": "4%"}, "mean coordination number": {"bar": "missed, with an error in a change of 13% (15% among films), against a bar of 10% and 69% for predicting no change", "least_change_taken_as_resolved": "17%"}}, "failed": {"Tauc gap, between like materials": "an error in a change of 29%, against a bar of 9% and 24% for predicting no change"}}, "atoms_in_the_cell": {"Ge": 50, "Se": 50}, "density_g_per_cm3": 4.799, "youngs_modulus_gpa": 32.359, "mean_coordination": 3.0, "mean_bond_length_angstrom": 2.481, "formation_energy_ev_per_atom": -0.113, "bulk_modulus_gpa": 23.934, "shear_modulus_gpa": 12.693, "failures": [], "structure_from_the_learned_potential": {"cubic_cell_side_angstrom": 13.79, "positions_angstrom": {"Ge": [[2.479, 2.963, 8.908], [13.77, 4.547, 0.829], [3.306, 2.242, 1.488], [5.271, 11.845, 1.472], [13.228, 11.981, 11.992], [2.228, 7.928, 8.792], [0.942, 1.972, 10.756], [12.755, 1.149, 9.525], [5.055, 7.431, 1.078], [13.365, 4.597, 3.327], [9.598, 2.962, 0.263], [1.333, 4.303, 5.268], [0.703, 12.892, 7.298], [8.092, 3.707, 12.123], [12.943, 2.156, 1.048], [3.225, 5.897, 7.597], [13.321, 10.655, 7.259], [12.796, 10.081, 1.003], [0.923, 9.831, 11.674], [8.214, 8.001, 8.02], [4.789, 8.624, 3.643], [10.736, 10.984, 7.154], [3.954, 2.123, 6.995], [2.902, 5.508, 11.954], [11.529, 4.518, 11.267], [0.244, 10.029, 4.94], [6.13, 12.119, 7.301], [8.885, 0.399, 10.429], [2.57, 10.544, 13.689], [3.215, 11.167, 10.144], [3.894, 13.444, 7.0], [5.936, 3.825, 13.427], [0.53, 6.865, 3.536], [10.238, 3.115, 2.8], [8.486, 6.3, 13.133], [6.513, 4.175, 5.378], [8.534, 9.676, 0.783], [6.232, 0.135, 12.766], [9.689, 5.054, 7.78], [6.807, 1.847, 2.638], [11.366, 9.063, 11.161], [11.149, 6.698, 10.088], [7.169, 10.591, 10.963], [8.408, 12.83, 8.332], [10.65, 2.306, 10.186], [5.39, 9.658, 7.383], [10.511, 10.779, 3.676], [7.317, 12.356, 4.607], [1.037, 0.061, 12.481], [2.469, 9.67, 3.583]], "Se": [[4.239, 2.232, 12.889], [1.619, 8.203, 1.865], [9.177, 12.562, 2.935], [2.468, 6.422, 4.929], [2.391, 13.304, 9.053], [8.511, 12.508, 12.146], [6.062, 8.297, 9.222], [1.007, 0.618, 1.02], [5.506, 0.198, 3.721], [2.892, 7.94, 11.078], [2.356, 4.47, 1.337], [7.605, 7.384, 1.51], [11.525, 11.819, 13.594], [0.125, 4.096, 11.657], [10.661, 9.017, 2.021], [10.099, 13.249, 6.703], [8.735, 6.14, 9.763], [2.762, 11.644, 2.168], [11.666, 6.358, 7.764], [8.428, 2.416, 4.317], [11.931, 1.482, 3.139], [5.728, 3.92, 2.085], [13.347, 1.18, 7.192], [6.912, 1.715, 10.866], [3.975, 4.587, 9.832], [9.619, 9.609, 5.541], [2.191, 12.844, 5.404], [9.835, 2.741, 7.897], [5.532, 12.196, 9.815], [5.321, 6.024, 12.602], [10.873, 5.28, 13.507], [9.142, 10.6, 9.121], [7.897, 0.84, 0.826], [13.758, 8.993, 9.031], [12.176, 12.65, 9.938], [1.026, 4.563, 7.738], [3.041, 2.687, 4.868], [5.629, 7.927, 5.768], [9.168, 8.565, 12.322], [6.202, 2.792, 7.375], [6.368, 10.465, 3.202], [12.667, 11.791, 3.949], [12.719, 8.08, 4.768], [8.271, 5.828, 6.085], [3.011, 9.949, 7.665], [4.94, 9.732, 13.599], [11.272, 1.442, 13.245], [13.098, 8.314, 12.822], [11.049, 5.125, 3.782], [3.167, 12.698, 12.514]]}}, "structure_relaxed_by_dft": {"cubic_cell_side_angstrom": 13.791, "positions_angstrom": {"Ge": [[2.47, 3.023, 8.89], [0.043, 4.449, 0.746], [3.263, 1.911, 1.471], [5.311, 11.72, 1.425], [13.171, 11.992, 12.025], [2.237, 7.965, 8.759], [0.948, 1.938, 10.677], [12.755, 1.036, 9.473], [5.054, 7.294, 1.311], [13.321, 4.625, 3.195], [9.495, 2.958, 0.264], [1.358, 4.272, 5.158], [0.827, 12.828, 7.265], [7.984, 3.758, 12.114], [12.893, 2.13, 0.963], [3.204, 5.899, 7.59], [13.359, 10.657, 7.146], [12.87, 10.068, 0.934], [0.892, 9.799, 11.642], [8.126, 8.191, 8.111], [4.836, 8.677, 3.675], [10.805, 10.583, 7.415], [4.024, 2.259, 7.009], [2.839, 5.613, 11.994], [11.449, 4.486, 11.204], [0.332, 10.067, 4.878], [6.124, 12.112, 7.498], [8.831, 0.495, 10.33], [2.429, 10.518, 0.008], [3.227, 11.194, 10.2], [4.05, 13.567, 6.974], [5.851, 3.82, 13.457], [0.606, 6.843, 3.486], [10.199, 3.182, 2.76], [8.484, 6.313, 13.191], [6.578, 4.247, 5.327], [8.518, 9.675, 0.792], [6.145, 0.225, 12.71], [9.671, 5.16, 7.702], [6.777, 1.853, 2.677], [11.338, 9.07, 11.148], [11.13, 6.705, 10.063], [7.099, 10.822, 11.301], [8.458, 12.698, 8.388], [10.672, 2.298, 10.018], [5.352, 9.672, 7.407], [10.599, 10.838, 3.704], [7.414, 12.353, 4.702], [1.03, 0.04, 12.44], [2.504, 9.649, 3.582]], "Se": [[4.16, 2.218, 12.843], [1.79, 8.076, 1.82], [9.188, 12.602, 2.988], [2.526, 6.419, 4.91], [2.493, 13.321, 9.016], [8.579, 12.739, 12.152], [5.946, 8.33, 9.28], [0.962, 0.538, 1.01], [5.581, 0.19, 3.882], [2.914, 7.996, 11.084], [2.323, 4.166, 1.547], [7.675, 7.351, 1.6], [11.446, 11.718, 13.613], [0.054, 4.079, 11.527], [10.73, 9.092, 1.985], [10.185, 12.942, 6.829], [8.69, 6.198, 9.72], [2.804, 11.657, 2.209], [11.629, 6.496, 7.71], [8.447, 2.446, 4.315], [11.869, 1.497, 3.057], [5.685, 3.919, 2.111], [13.361, 1.071, 7.141], [6.847, 1.79, 10.804], [3.921, 4.682, 9.881], [9.757, 9.515, 5.458], [2.366, 12.893, 5.404], [9.955, 2.838, 7.734], [5.509, 12.317, 9.921], [5.274, 6.015, 12.621], [10.885, 5.266, 13.473], [8.835, 10.559, 9.498], [7.809, 0.836, 0.822], [13.765, 8.928, 8.882], [12.066, 12.576, 9.959], [0.975, 4.542, 7.64], [3.167, 2.732, 4.843], [5.631, 7.937, 5.806], [9.107, 8.555, 12.304], [6.271, 2.96, 7.39], [6.446, 10.458, 3.257], [12.759, 11.866, 3.901], [12.81, 8.117, 4.651], [8.311, 5.897, 5.964], [3.003, 9.991, 7.617], [4.806, 9.592, 13.784], [11.19, 1.479, 13.145], [13.096, 8.248, 12.777], [11.028, 5.228, 3.68], [3.147, 12.636, 12.545]]}}, "run_times": ["melt and quench on a learned NEP in LAMMPS, and an anneal on PET-MAD-S 1.6, 6 runs (100 atoms): 1,397 to 1,467 s each on 4 vCPUs (AMD EPYC).", "r²SCAN+rVV10 relaxation in VASP, 6 runs (100 atoms): 383 to 1,181 s each on 16 vCPUs (AMD EPYC, Intel Xeon).", "r²SCAN response to a field in VASP, 4 runs (100 atoms): 1,326 to 2,323 s each on 16 vCPUs (AMD EPYC, Intel Xeon).", "r²SCAN+rVV10 force constants in VASP, 4 runs (100 atoms): 348 to 622 s each on 16 vCPUs (AMD EPYC, Intel Xeon).", "r²SCAN+rVV10 elastic constants in VASP, 6 runs (100 atoms): 581 to 1,309 s each on 16 vCPUs (Intel Xeon).", "HSE06 levels in VASP, 4 runs (100 atoms): 147 to 205 s each on 16 vCPUs (AMD EPYC, Intel Xeon).", "r²SCAN optical spectrum in VASP, 4 runs (100 atoms): 354 to 462 s each on 16 vCPUs (AMD EPYC, Intel Xeon)."]}